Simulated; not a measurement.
{"formula": "PrHIBr", "space_group": "P-3m1", "property": "relaxed structure and formation energy", "method": {"name": "r²SCAN+rVV10", "program": "our DFT code", "known_error": "On layered crystals in our tests, it missed measured formation enthalpies by 0.08 eV per atom and volumes by 1.9% on average. Its competing phases and elements may have used any of our builds. Put on one zero, their energies agreed within 0.13 meV per atom in nine of ten, but about one magnetic run in fifty ended in another state."}, "notes": ["A learned potential took the relaxation's first steps, and DFT finished it. No distortion of lower symmetry was looked for, except any that an order of spins or orbitals brings, so the crystal may be unstable against one.", "The values with spin–orbit coupling rest on a further run, with no atom moved. All the others leave it out. In our tests on six compounds, our DFT code and VASP differed by 0.01 eV per atom on average in the coupling's effect on the formation energy.", "The hull is built from a list of measured and predicted phases of these elements, in the same method. Most of those were relaxed by a learned potential and then loosely by DFT, which in a few left the potential's cell as it was.", "The formation energy leaves out zero-point energy, which matters with so much hydrogen.", "Our list of phases has no other structure of this formula, so none was compared.", "Pr is calculated as trivalent, with its 4f electrons held in the core, so their moment and levels are left out. Its PAW file is pslibrary's, regenerated with an added f projector that was set by agreement with VASP.", "Holding 4f in the core leaves false steps in formation energy from one lanthanide to the next. The energy above the hull mostly cancels these steps. A frozen 4f shell overstates the lanthanides' contraction. In our r²SCAN tests against measured cells, insulators' volumes were typically 2% too large with Pr or Nd and 1 to 2% too small with Dy to Tm, against 0.5% too large with Y, La or Lu.", "The gap in r²SCAN+rVV10 is usually too narrow, but the 4f levels that are left out, above all Pr's and Tb's, can really lie inside a wide gap, and make the real one narrower still.", "With spin–orbit coupling a gap in r²SCAN+rVV10 is usually too narrow, so it needn't be nearer the real one than the gap without.", "Its values with spin–orbit coupling are our DFT code's without it, plus the changes that VASP finds in r²SCAN, since our DFT code can't add it with our PAW files that hold 4f electrons in the core."], "values": {"formation_energy_eV_per_atom": -1.599, "energy_above_hull_meV_per_atom": 3, "band_gap_eV": 3.55, "gap_is_direct": false, "least_direct_gap_eV": 3.69, "density_g_per_cm3": 5.42, "volume_Å3_per_atom": 26.73, "magnetic_order_without_4f_moments": "none", "formation_energy_with_spin_orbit_eV_per_atom": -1.588, "band_gap_with_spin_orbit_eV": 3.37, "least_direct_gap_with_spin_orbit_eV": 3.51, "dimensions_of_bonding": 2, "is_polar": false, "nearest_neighbours_Å": {"Pr–H": 2.36, "Pr–Br": 3.04, "H–I": 3.21}, "neighbours": {"Pr": "3 H at 2.36 Å, 3 Br at 3.04 Å and 3 I at 3.23 Å", "H": "3 Pr at 2.36 Å", "I": "3 H at 3.21 Å and 3 Pr at 3.23 Å", "Br": "3 Pr at 3.04 Å"}, "lowest_mixture_of_other_formulas": [{"formula": "PrHBr2", "space_group": "P6_3/mmc", "share_of_atoms": 0.5, "formation_energy_eV_per_atom": -1.762, "structure_is_by_analogy": true}, {"formula": "PrHI2", "space_group": "R3m", "share_of_atoms": 0.5, "formation_energy_eV_per_atom": -1.444, "structure_is_from": "OQMD"}], "energy_above_that_mixture_meV_per_atom": 3}, "structure": {"cell": {"a": 4.088, "c": 14.781}, "sites": [["Pr", "2c", 0, 0, 0.2337], ["H", "2d", "1/3", "2/3", 0.2361], ["I", "2d", "1/3", "2/3", 0.6171], ["Br", "2d", "1/3", "2/3", 0.8962]], "relaxed_in": "r²SCAN+rVV10", "before_relaxation": {"source": "a calculated one from the Open Quantum Materials Database", "space_group": "P-3m1", "cell": {"a": 4.113, "c": 15.419}, "sites": [["Pr", "2c", 0, 0, 0.2404], ["H", "2d", "1/3", "2/3", 0.2441], ["I", "2d", "1/3", "2/3", 0.6171], ["Br", "2d", "1/3", "2/3", 0.8841]]}}, "notes_on_the_results": {"notes": ["Through its 3 H, 3 I and 3 Br, Pr shares faces with 6 Pr.", "The strongest bonds, judged by their lengths, form layers, and the shortest contact between those is Br–Br at 3.87 Å.", "The formation energy is relative to double hcp Pr, H₂ molecules, solid I₂ and solid Br₂.", "No moments survive from a start with parallel spins.", "The band gap is indirect, from a point near k = (0.04, 0.01, 0) to a point near k = (0.1, 0.11, 0.02). At their nearest, the two edges' k-points lie 0.26 Å⁻¹ apart. The least direct gap lies at a point near k = (0.1, 0, 0). Here k is in the reciprocal axes of the conventional cell.", "In VASP's r²SCAN, the gap with spin–orbit coupling is 3.41 eV, against 3.59 eV without it. Its band edges weren't searched for again with spin–orbit coupling, so its gap with that may be too wide."]}, "run_times": {"relaxation_and_ground_state": ["The learned potential PET-OMat, first guess at the structure, which DFT may not use (8 atoms): 13 s on 4 vCPUs (AMD EPYC).", "Our DFT code, r²SCAN+rVV10 single point (8 atoms, 72 k-points, spin-polarised): 11 s on 4 vCPUs (Intel Xeon).", "Our DFT code, r²SCAN+rVV10 relaxation, 2 runs (8 atoms, 72 k-points): 8 s (2 steps) and 23 s (7 steps) on 4 vCPUs (Intel Xeon).", "Our DFT code, r²SCAN+rVV10 relaxation (8 atoms, 225 k-points, 2 steps): 8 s on 16 vCPUs (Intel Xeon).", "Our DFT code, r²SCAN+rVV10 single point with band energies, 3 runs (8 atoms, 72 k-points): from 11 s (bands at 30 k-points) to 12 s (bands at 59 k-points) on 4 vCPUs (Intel Xeon), summing to 34 s."]}}